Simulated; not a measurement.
{"formula": "TmZn", "space_group": "Pm-3m", "property": "the elastic constants, and the bulk, shear and Young's moduli, in a hybrid", "method": {"name": "small strains in a hybrid, starting from the crystal as relaxed in r²SCAN0", "program": "dft", "run_in": "r²SCAN0", "as_run": ["The DFT code strained the relaxed crystal in r²SCAN0. Its stresses are corrected for a coarse k-mesh by runs of r²SCAN. r²SCAN has next to no gap there, so that correction is rough. With unscreened exchange a metal's shear constants may be further off."], "in_general": "The crystal is strained slightly along each independent direction, in the hybrid that relaxed it and its own magnetic order. Each cell's atoms are relaxed on a coarse k-mesh, and r²SCAN's change of stress on a fine one corrects for that, except in a magnetic or correlated insulator, or where a strain nearly closes r²SCAN's gap. The moduli are Hill's means at 0 K. The DFT code relaxes the crystal and each strained cell's atoms, and gives the stresses. Our own scripts combine them and fit the constants.", "caveats": ["Our PAW files hold the 4f electrons of Tm in the core, as those of a trivalent ion, so its 4f moments and levels are left out unless a method treats that shell by name."]}, "caution": "Some of these results are doubtful; see the notes after them.", "values": {"bulk_modulus_in_GPa": 73, "shear_modulus_in_GPa": 47, "Young's_modulus_in_GPa": 116}, "structure": {"cell": {"a": 3.506}, "sites": [["Tm", "1a", 0, 0, 0], ["Zn", "1b", 0.5, 0.5, 0.5]], "relaxed_in": "r²SCAN0", "starting_structure": "a measured one from the Crystallography Open Database"}, "notes_on_the_results": {"notes": ["The DFT code strained the relaxed crystal in r²SCAN0. Its stresses are corrected for a coarse k-mesh by runs of r²SCAN. r²SCAN has next to no gap there, so that correction is rough. With unscreened exchange a metal's shear constants may be further off.", "Elastic constants in GPa (atoms relaxed under strains of about 2%): C₁₁ = 111, C₁₂ = 53.5, C₄₄ = 65.0.", "A polycrystal, by Hill's mean: bulk modulus 72.7 GPa, shear modulus 46.8 GPa, Young's modulus 116 GPa, Poisson's ratio 0.23.", "With 1,372 k-points on the coarse mesh in place of 1,331, the bulk and shear moduli are 72.2 and 47.1 GPa, and single strains' stiffnesses move by up to 4%.", "Held at the hybrid's lattice and not its own, and with its atoms relaxed, r²SCAN gives a bulk modulus of 68.4 GPa and a shear modulus of 40.5 GPa."], "on_the_method": {"caveats": ["With 1,372 k-points on the coarse mesh in place of 1,331, the bulk and shear moduli are 72.2 and 47.1 GPa, and single strains' stiffnesses move by up to 4%."]}}, "run_times": {"this_calculation": ["r²SCAN relaxation in a fixed cell for the elastic constants (2 atoms, 23×23×23 k-mesh, 1 step): 5 s on 4 vCPUs (AMD EPYC).", "r²SCAN relaxation in a fixed cell for the elastic constants, 2 runs (2 atoms, 23×23×23 k-mesh, 1 step): 12 to 26 s each on 16 vCPUs.", "r²SCAN0 relaxation in a fixed cell for the elastic constants, 2 runs (2 atoms, 11×11×11 k-mesh, 1 step): 3.6 to 3.9 min each on 16 vCPUs (Intel Xeon).", "r²SCAN single point for the elastic constants, 6 runs (2 atoms): from 3 s (11×11×11 k-mesh) to 22 s (23×23×23 k-mesh) on 4 vCPUs (AMD EPYC), summing to 56 s.", "r²SCAN0 single point for the elastic constants, 2 runs (2 atoms, 1,372 k-points): 1.7 to 2.3 min each on 16 vCPUs (AMD EPYC).", "Together these used 3.3 vCPU-hours."]}}